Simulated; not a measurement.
{"formula": "La3BiO7", "space_group": "Cmcm", "property": "large polarons", "method": {"name": "r²SCAN, by Fröhlich's model and Feynman's solution of it, from the band masses, the Born charges and the vibrations at Γ", "program": "dft", "known_error": "In our tests on six simple semiconductors and halides, the electrons' coupling lay within 20% of the value that follows from measurements in five (listed by Devreese, arXiv:cond-mat/0004497) and was half of it in CuCl (whose measured phonon we took from memory), and holes, edges of d or f bands and compounds of Pb, Bi or Po weren't tested."}, "notes": ["Spin–orbit coupling is left out. Where an edge is made of the levels of Bi, other than s levels, it can change that carrier's mass severalfold, and the other values change with the mass.", "Masses are in electron masses, at the polar phonons' energy from each band edge, and α is the Fröhlich coupling. The model leaves out short-range forces, which can trap a carrier whatever its α.", "Here k is in the reciprocal vectors of the cell that is given.", "The remaining notes are on the crystal's structure and ground state.", "The gap in r²SCAN is typically 20 to 30% too narrow, by our tests."], "caution": "Some of these results are doubtful; see the notes after them.", "values": {"electron_frohlich_coupling": 2.76, "electron_polaron_binding_meV": 142, "electron_polaron_mass_m_e": 1.3, "hole_frohlich_coupling": 4.74, "hole_polaron_binding_meV": 257, "hole_polaron_mass_m_e": null, "mean_longitudinal_polar_phonon_meV": 50}, "structure": {"cell": {"a": 11.244, "b": 7.741, "c": 7.941}, "sites": [["La", "4a", 0, 0, 0], ["La", "8g", 0.229, 0.2903, 0.25], ["Bi", "4b", 0, 0.5, 0], ["O", "4c", 0, 0.4086, 0.25], ["O", "8g", 0.1312, 0.021, 0.25], ["O", "16h", 0.1284, 0.3075, 0.535]], "relaxed_in": "r²SCAN", "starting_structure": "a guess, made by putting other elements into another crystal's structure, and relaxing or resizing it with learned potentials"}, "ground_state": {"method": "r²SCAN", "program": "dft", "energy_above_hull_meV_per_atom": 10, "magnetic_order": "none"}, "notes_on_the_results": {"notes": ["ε∞ is 4.61 and ε₀ is 32.8, and 1/ε∞ − 1/ε₀, as a mean over directions, is 0.184. The longitudinal polar modes that screen most lie between 21 and 79 meV. One mean stands for them only roughly.", "Electrons, at Γ: the conductivity mass is 0.72, and α uses ⟨√m⟩² = 0.74. Summed over the polar modes, α is 2.76, and with a mean phonon of 50 meV the length √(ħ/2mω) is 10.2 Å. The polaron is bound by 142 meV, and its mass is 1.3.", "Holes, at the zone-boundary point k = (1, 0, 0): the conductivity mass is 2.0, and α uses ⟨√m⟩² = 2.3. Summed over the polar modes, α is 4.74, and with a mean phonon of 50 meV the length √(ħ/2mω) is 5.7 Å. The polaron is bound by 257 meV, and its mass is 11. With the band's anisotropy, the coupling is taken to add to the polaron's mass as α = 5.61 would in a round band. By direction and band, the masses run from about 1.2 to 6.2 or more, so one mass stands for them only roughly. The polaron's mass counts as no value, since at so strong a coupling it rises steeply with any error in α, and the carrier may trap itself.", "The remaining notes are on the crystal's structure and ground state.", "The crystal lies 10 meV per atom above another structure of this formula, one from Alexandria in space group Cmcm too but with its atoms arranged differently."]}, "run_times": {"this_property": ["r²SCAN DFPT Γ-point phonons, permittivity and Born charges with their ground state (22 atoms, 48 k-points, further k-points of its own for the field's response): 86 s on 16 vCPUs (AMD EPYC).", "r²SCAN single point with band energies, 2 runs (22 atoms, 36 k-points, bands at 56 k-points): 11 to 12 s each on 16 vCPUs (AMD EPYC).", "Together these used 29 vCPU-minutes."]}}